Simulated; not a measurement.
{"formula": "SrLaAlO4", "space_group": "I4mm", "property": "refractive index and optical absorption", "method": {"name": "r²SCAN by independent particles, moved to HSE06's gap, without excitons, local fields, phonons or spin–orbit coupling", "program": "dft", "known_error": "In our tests on 54 crystals with direct gaps over 1.2 eV, it missed the refractive index measured below the gap by 3% on average, while Abbe numbers were about a quarter too high, and absorption near the edge was often only half the measured."}, "notes": ["r²SCAN misplaces the f levels of La, so the transitions from or to them are unreliable.", "Coordinates of k are in the reciprocal axes of the conventional cell.", "The remaining notes are on the crystal's structure and ground state.", "The gap in r²SCAN is typically 20 to 30% too narrow, by our tests."], "structure": {"cell": {"a": 3.766, "c": 12.512}, "sites": [["Sr", "2a", 0, 0, 0], ["La", "2a", 0, 0, 0.2838], ["Al", "2a", 0, 0, 0.6365], ["O", "2a", 0, 0, 0.4795], ["O", "2a", 0, 0, 0.8028], ["O", "4b", 0, 0.5, 0.1461]], "relaxed_in": "r²SCAN", "starting_structure": "a calculated one from the Materials Project"}, "values": {"refractive_index_at_long_wavelengths": 1.94, "electronic_permittivity": 3.77, "refractive_index_at_589_nm": 1.97, "refractive_index_at_589_nm_by_polarisation": {"across c": 1.96, "along c": 1.99}, "birefringence_at_long_wavelengths": 0.027, "birefringence_at_589_nm": 0.028, "abbe_number": 46, "onset_of_direct_absorption_at_1_per_μm_eV": 5.21, "onset_above_band_gap_eV": 0.65, "onset_of_direct_absorption_at_10_per_μm_eV": 6.31, "direct_absorption_at_589_nm_per_μm": 0, "efficiency_of_an_ideal_solar_cell_0.5_μm_thick_by_direct_absorption_percent": 0.0}, "measured": ["Measured on SrLaAlO4 (tetragonal, I4/mmm): electronic permittivity 4.2 (along c, infrared reflectance).", "Measured on SrLaAlO4 (tetragonal, I4/mmm): electronic permittivity 4.2 (along a, infrared reflectance).", "Measured on SrLaAlO4 (I4/mmm): refractive index 1.9865 (at 589 nm, greatest principal value).", "Measured on SrLaAlO4 (alloy, I4/mmm): refractive index 1.9754 (in the basal plane, ellipsometry at 488 nm).", "Measured on SrLaAlO4 (alloy, I4/mmm): refractive index 1.996 (along c, ellipsometry at 488 nm)."], "ground_state": {"method": "r²SCAN", "program": "dft", "energy_above_hull_meV_per_atom": 5, "magnetic_order": "none"}, "notes_on_the_results": {"notes": ["Every transition is moved up by 1.04 eV, which makes the least direct gap 4.77 eV, as in HSE06. The band gap in HSE06 is 4.56 eV, and without phonons nothing is absorbed between the two.", "The transition across r²SCAN's least direct gap, at the zone-boundary point k = (0, 0, 1), is weak: its Kane energy 2|p|²/m is 0.33 eV, as a mean over polarisations (0.49 across c and 0.00 along c). That is summed over the 2 transitions within about 0.03 eV of the lowest. The first transition at that point whose mean Kane energy is 1 eV or more lies 1.36 eV higher.", "Direct absorption that is under 1 per μm, but can still matter in a thick piece, begins at the least direct gap of 4.77 eV.", "Some polarisation reaches 1 per μm at 5.07 eV, and at 5.81 eV all of them do, a spread of 0.75 eV. By axis, it is first reached at 5.07 eV across c and 5.81 eV along c.", "Up to 12 eV, the mean ε₂, smoothed, has peaks of 2.8 at 6.7 eV, 4.0 at 7.8 eV, 5.5 at 10.0 eV and 5.4 at 10.7 eV.", "The onsets share the error of HSE06's gap. In our tests on crystals other than halides to which it gave 4 to 6 eV, HSE06 missed 14 measured band gaps by 0.4 eV on average, nearly always too narrow, and 28 edges of absorption by as much, either way.", "The remaining notes are on the crystal's structure and ground state.", "The crystal lies 5 meV per atom above another structure of this formula, one from our own calculations in space group C2/m."]}, "run_times": {"this_property": ["HSE06 single point with band energies (7 atoms, 75 k-points, bands at 5 k-points): 11 s on 16 vCPUs (AMD EPYC).", "r²SCAN single point with independent-particle optics, 2 runs (7 atoms, 243 k-points): 11 s (1 k-point for the optics, 30 empty bands) and 57 s (38 empty bands) on 4 vCPUs (AMD EPYC).", "Together these used 7.5 vCPU-minutes."]}}